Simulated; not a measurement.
{"step": "AlH(CH3)2Cl* + Cu* → AlH(CH3)Cl* + Cu(CH3)*", "face": "θ-CuAl₂(101)", "about": "Part of a network of reactions for the thermal atomic layer deposition of CuAl2 on itself. The slab was cut from the crystal at rev-vdW-DF2's lattice (a = 6.044, c = 4.870 Å), and is 6.3 Å thick, with its lowest 42% of atoms held and Al and Cu outermost. In rev-vdW-DF2 its surface energy is 20% above that of the lowest face that was tried, (001), at chemical potentials midway between those of the film's equilibria with its two neighbouring solids. In rev-vdW-DF2's tests of this slab with Cl, CO and an adatom, a finer k-mesh than the energies' moved an energy of adsorption by up to 0.03 eV (2.5%), a wider cell (where the site was the same) by 0.01 eV (1.1%), and more held layers by 0.11 eV (10.4%), where the percentages are of those energies' mean size. By rev-vdW-DF2's static energies this ending would take up more Al even at the film's Al-poor limit, so a lone fragment here binds to a face that would probably be partly covered. The film is taken to be this form of the crystal, though it may grow in another, or be amorphous.", "method": "Plane-wave PAW DFT in our DFT code. rev-vdW-DF2 made the structures and vibrations, from starts that learned potentials proposed, and r²SCAN+rVV10, optB88-vdW and RPBE are single points on those structures. optB88-vdW is close kin to rev-vdW-DF2, so their agreement shows little, and RPBE has no dispersion, so it binds large fragments too weakly. A star marks what is adsorbed. Each fragment is alone in its cell on a clean face, where a film that grows is crowded and rough. Energies are electronic, with no zero-point energy unless they say so. The slab is Al48Cu24, with its lowest 30 atoms held, in a cell of 1.41 nm² by 25 Å, with a dipole correction. Its k-mesh is 2×2 shifted for structures and 3×3 shifted for energies, which are extrapolated from a Gaussian smearing of 0.2 eV. Each energy had a search for lower electronic states. rev-vdW-DF2's also tested for a magnet, and the other methods have spin only where it found one. Wavenumbers are with the slab held still, so by the reduced mass the stretch of a bond to one of its atoms is too low, by up to about half where that atom is much the lighter. Reactants and products are each at their lowest found, and apart, from runs that aren't among those timed here. Atoms count as bonded within 1.22 times the sum of their covalent radii plus 0.1 Å, and hollows of different stacking aren't told apart.", "search": "The learned potential PET-MAD began 36 scans and 80 guesses with the bonds half made, and refined the lowest, which it also tried at 24 other places. Another learned potential climbed from 32 copies of the lowest tops. A second search began from a low pose of AlH(CH3)2Cl* that DFT had relaxed. DFT tried 1 of the lowest paths, and a lower one may exist. Moves between sites and conformers are taken to be faster than the step. One calculator jumped between all these structures, which is the likely cause of any warning on its trajectory's energy.", "known_errors": ["Against 15 barriers of small molecules on Ru, Rh, Ir and NiAl, derived from measurements (three are those of functionals that match molecular beams, one of them RPBE), the mean absolute error was 0.41 eV (46% of the mean size) in rev-vdW-DF2, 0.50 (55%) in r²SCAN+rVV10, 0.35 (39%) in optB88-vdW and 0.16 (18%) in RPBE. On average rev-vdW-DF2 put the 7 from the gas 0.56 eV (77%) too low, the 5 splittings on the surface 0.29 eV (31%) too low and the 3 recombinations 0.28 eV (22%) too high. In rev-vdW-DF2, 29 differences between them of over 0.2 eV (0.87 on average) were 58% off, and 86% had the right sign. So rev-vdW-DF2 missed our pass mark (0.2 eV and 25%, with differences under 50% off and 85% right in sign). RPBE met it. Trends between faces are barely tested. No measured case had a halogen, a precursor or a large ligand, or was on Mo or a silicide.", "In all 26 whole reactions that were checked against tabulated enthalpies (of metal halides, carbonyls and RuO₄), all four methods put the way from the gaseous precursor to the film too far uphill, by a mean 1.6 to 1.9 eV a molecule (47% to 57% of the mean size). Their spread doesn't show this error, and how it's shared among the steps is unknown.", "A random 162 steps were searched again on PET-MAD alone, about three times as hard and from another seed. In rev-vdW-DF2 its top was over 0.1 eV lower (about 14% of a typical barrier) in 24, and that much higher in 11. Only 10 of the lower ones were converged saddles that lead to the products, and those were at most 0.5 eV lower.", "As a test of the program alone, VASP made r²SCAN+rVV10 single points on the same structures for 1099 steps of smaller fragments without spin. Its barriers differed from our DFT code's by a mean 0.004 eV (0.6% of their mean size), and by at most 0.03."], "outcome": "The top is a saddle that was converged on DFT's forces, with a negative curvature along its mode. DFT relaxations from its two sides gave the structures before and after it. Those could stop at 0.05 eV/Å, so either may be a shelf and no true minimum. It's the highest point of a path of several stages, not all of which DFT followed.", "top_above_the_reactants_eV": {"rev-vdW-DF2": 0.86, "r²SCAN+rVV10": 1.12, "optB88-vdW": 0.86, "RPBE": 0.9, "range": "0.26 eV, 28% of their mean size (0.26 eV without RPBE)"}, "reaction_energy_eV": {"rev-vdW-DF2": 0.2, "r²SCAN+rVV10": 0.29, "optB88-vdW": 0.24, "RPBE": 0.33, "range": "0.13 eV, 49% of their mean size (0.09 eV without RPBE)", "signs": "agree"}, "rates": {"about": "By transition-state theory, at kT/h over the highest in free energy of the top and the two sides, with no tunnelling, diffusion or count of equivalent paths. Where two fragments meet, a constant is per site, and is to be multiplied by both coverages. The adsorbate's atoms vibrate harmonically on a rigid slab, with imaginary modes and those under 50 cm⁻¹ raised to that, which understates the entropy of what is loosely bound.", "°C": [200, 300, 400], "forward": {"rev-vdW-DF2_zero_point_change_to_the_top_eV": 0.02, "rev-vdW-DF2_prefactor_over_the_top_at_300_°C_per_s": "1.7e+12", "log10_rate_constant_per_s": {"rev-vdW-DF2": [2.8, 4.5, 5.6], "r²SCAN+rVV10": [0.1, 2.2, 3.7], "optB88-vdW": [2.8, 4.5, 5.6], "RPBE": [2.5, 4.2, 5.4], "range": [2.7, 2.3, 1.9], "range_without_RPBE": [2.7, 2.3, 1.9]}}, "backward": {"rev-vdW-DF2_zero_point_change_to_the_top_eV": 0.01, "rev-vdW-DF2_prefactor_over_the_top_at_300_°C_per_s": "5.7e+12", "log10_rate_constant_per_s": {"rev-vdW-DF2": [5.6, 6.9, 7.8], "r²SCAN+rVV10": [3.9, 5.4, 6.5], "optB88-vdW": [6.0, 7.2, 8.0], "RPBE": [6.6, 7.7, 8.4], "range": [2.7, 2.3, 1.9], "range_without_RPBE": [2.1, 1.8, 1.5]}}}, "in_rev-vdW-DF2": {"apart": {"AlH(CH3)2Cl*": "Al to 1 Al and 1 Cu; Cl to 1 Al; H to 1 Al and 1 Cu", "Cu*": "Cu to 5 Al and 1 Cu", "AlH(CH3)Cl*": "Al to 1 Al and 1 Cu; Cl to 1 Al; H to 1 Al", "Cu(CH3)*": "Cu to 5 Al and 1 Cu; C to 1 Al"}, "along_the_path": {"before": {"eV_against_the_top_on_the_structures_mesh": -0.22, "parting_Al1–C2_Å": 2.07, "forming_C2–Cu12_Å": 2.16, "bonded": "Al to 1 Al; H to 1 Al; Cu to 5 Al and 1 Cu"}, "top": {"eV_against_the_top_on_the_structures_mesh": 0.0, "parting_Al1–C2_Å": 2.77, "forming_C2–Cu12_Å": 2.04, "bonded": "Al to 1 Al; H to 1 Al; Cu to 5 Al and 1 Cu"}, "after": {"eV_against_the_top_on_the_structures_mesh": -0.5, "parting_Al1–C2_Å": 4.25, "forming_C2–Cu12_Å": 2.33, "bonded": "Al to 1 Al and 1 Cu; C to 1 Al; Cl to 1 Al; H to 1 Al; Cu to 5 Al and 1 Cu"}}, "at_the_top": {"bonds_to_the_slab_Å": {"Al1–Al(s)": [2.64], "H11–Al(s)": [1.73], "Cu12–Cu(s)": [2.51], "Cu12–Al(s)": [2.52, 2.53, 2.56, 2.62, 2.98]}, "own_bonds_Å": {"Al1–C6": 1.96, "Al1–Cl10": 2.16, "Al1–H11": 1.82, "Al1–Cu12": 2.54, "C2–Cu12": 2.04}, "bader_charge_e": -1.62, "bader_charges_e": {"Al1": 2.14, "C2": -0.33, "C6": -0.69, "Cl10": -0.82, "Cu12": -1.07}, "work_function_eV": {"clean": 4.6, "with_it": 4.82}, "d_band_centre_of_the_bonded_atoms_when_clean_eV": -3.3, "largest_move_of_a_slab_atom_Å": 0.35, "wavenumbers_cm-1": "138i 31 50 65 77 103 106 114 123 140 149 183 193 225 428 435 570 629 639 667 675 681 1031 1160 1171 1344 1373 1398 1403 1428 2887 2938 2939 3014 3022 3024", "structure_Å": "Al1 0.00 0.00 2.33; C2 -1.73 -2.16 2.35; H3 -2.53 -1.65 2.91; H4 -2.02 -3.21 2.21; H5 -0.83 -2.22 2.99; C6 -1.10 0.81 3.73; H7 -0.57 1.68 4.16; H8 -2.07 1.16 3.34; H9 -1.30 0.10 4.55; Cl10 1.87 -0.89 2.92; H11 0.57 1.46 1.41; Cu12 -1.40 -1.20 0.58; Al(s) -0.26 1.08 -0.06; Al(s) -1.14 -1.17 -1.92; Al(s) -0.11 -3.57 -0.67; Al(s) -3.09 0.34 -0.58; Cu(s) 0.94 -1.27 -0.31; Al(s) -3.25 -2.81 -0.06"}}, "notes_on_the_results": {"doubts": ["AlH(CH3)2Cl* is 0.10 eV higher in rev-vdW-DF2 in the lowest pose found with no bond past the usual limit."]}, "run_times": ["a search for a fragment's poses with the learned potential PET-MAD (83 atoms): 503 s on 16 vCPUs (AMD EPYC).", "a search for a step's saddles with the learned potential PET-MAD, 2 runs (84 atoms): 3,408 to 4,699 s each on 16 vCPUs (AMD EPYC, Intel Xeon).", "rev-vdW-DF2 search for a saddle and its ends in our DFT code, with the learned potential PET-MAD choosing the steps, 3 runs (84 atoms): 402 to 2,490 s each on 16 vCPUs (AMD EPYC).", "rev-vdW-DF2 relaxation of a slab in our DFT code (72 atoms): 53 s on 16 vCPUs (Intel Xeon).", "rev-vdW-DF2 single point on a slab in our DFT code, with a search for lower electronic states, 3 runs (72 to 84 atoms): 18 to 749 s each on 16 vCPUs (AMD EPYC, Intel Xeon).", "r²SCAN+rVV10 single point on a slab in our DFT code, with a search for lower electronic states, 2 runs (72 to 84 atoms): 207 to 322 s each on 16 vCPUs (AMD EPYC, Intel Xeon).", "optB88-vdW single point on a slab in our DFT code, with a search for lower electronic states, 2 runs (72 to 84 atoms): 32 to 74 s each on 16 vCPUs (Intel Xeon).", "RPBE single point on a slab in our DFT code, with a search for lower electronic states, 2 runs (72 to 84 atoms): 27 to 138 s each on 16 vCPUs (AMD EPYC, Intel Xeon).", "searches for saddles and their ends with a learned potential, and not DFT (84 atoms): 37 s on one shared H100.", "rev-vdW-DF2 force constants of an adsorbate by finite differences in our DFT code, 2 runs (84 atoms): 623 to 1,092 s each on 16 vCPUs (AMD EPYC, Intel Xeon)."]}